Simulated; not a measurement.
{"formula": "C21H16O3", "space_group": "P2_1", "property": "relaxed structure and formation energy", "method": {"name": "r²SCAN+rVV10", "program": "dft", "known_error": "On molecular and organic crystals with hydrogen in our tests, none with a Hubbard U, it put 14 formation energies 0.1 eV per atom below their measured enthalpies, and made volumes 5% too small, on average. Its competing phases and elements may have used any of our builds. Put on one zero, their energies agreed within 0.13 meV per atom in nine of ten, but about one magnetic run in fifty ended in another state."}, "notes": ["The hull is built from a list of measured and predicted phases of these elements, in the same method. Most of those were relaxed by a learned potential and then loosely by DFT, which in a few left the potential's cell as it was.", "The formation energy leaves out zero-point energy, which matters with so much hydrogen.", "The cohesive energy is relative to free atoms, and not to free molecules.", "An organic compound can lie far above the hull and still keep, since its bonds change only over high barriers.", "The groups are judged by their atoms' distances, and leave out bonds to metals.", "A label such as C1 counts that element's sites, in the structure's order.", "The formation energy is relative to graphite, H₂ molecules and O₂ molecules.", "Our list of phases has no other structure of this formula, so none was compared.", "In a crystal of molecules, the gap in r²SCAN+rVV10 was typically 35 to 45% narrower than by G₀W₀ in our tests."], "structure": {"cell": {"a": 5.618, "b": 10.519, "c": 12.014, "beta": 94.48}, "sites": [["C", "2a", 0.0009, 0, 0.0858], ["C", "2a", 0.0115, 0.8333, 0.297], ["C", "2a", 0.0198, 0.1028, 0.1742], ["C", "2a", 0.0252, 0.7608, 0.3921], ["C", "2a", 0.0718, 0.057, 0.9743], ["C", "2a", 0.0744, 0.3127, 0.3178], ["C", "2a", 0.1377, 0.794, 0.7474], ["C", "2a", 0.165, 0.6903, 0.8186], ["C", "2a", 0.1626, 0.8832, 0.1065], ["C", "2a", 0.1783, 0.8163, 0.2156], ["C", "2a", 0.2099, 0.6701, 0.4131], ["C", "2a", 0.227, 0.5916, 0.5091], ["C", "2a", 0.2318, 0.1215, 0.2409], ["C", "2a", 0.2514, 0.4481, 0.9475], ["C", "2a", 0.2518, 0.4287, 0.073], ["C", "2a", 0.2586, 0.2252, 0.3126], ["C", "2a", 0.3615, 0.7294, 0.2347], ["C", "2a", 0.3841, 0.6568, 0.3333], ["C", "2a", 0.411, 0.5056, 0.5256], ["C", "2a", 0.4141, 0.9946, 0.5519], ["C", "2a", 0.4276, 0.0685, 0.6464], ["H", "2a", 0.1071, 0.2712, 0.5475], ["H", "2a", 0.0979, 0.3956, 0.3712], ["H", "2a", 0.1309, 0.4022, 0.7172], ["H", "2a", 0.0933, 0.6004, 0.5691], ["H", "2a", 0.1959, 0.3334, 0.0948], ["H", "2a", 0.2827, 0.8614, 0.7454], ["H", "2a", 0.2888, 0.3591, 0.9062], ["H", "2a", 0.3288, 0.6824, 0.8718], ["H", "2a", 0.2698, 0.927, 0.5361], ["H", "2a", 0.2942, 0.062, 0.7068], ["H", "2a", 0.3791, 0.0555, 0.2362], ["H", "2a", 0.3869, 0.5174, 0.9295], ["H", "2a", 0.425, 0.238, 0.3634], ["H", "2a", 0.423, 0.4518, 0.117], ["H", "2a", 0.4247, 0.4453, 0.5991], ["H", "2a", 0.4867, 0.7143, 0.1716], ["O", "2a", 0.0775, 0.5178, 0.1104], ["O", "2a", 0.2367, 0.1278, 0.9619], ["O", "2a", 0.2677, 0.8419, 0.029]], "relaxed_in": "r²SCAN+rVV10", "before_relaxation": {"source": "a measured one from the Crystallography Open Database", "space_group": "P2_1", "cell": {"a": 5.768, "b": 10.6, "c": 12.127, "beta": 94.52}, "sites": [["C", "2a", 0.0064, 0, 0.0856], ["C", "2a", 0.0177, 0.8334, 0.2958], ["C", "2a", 0.0253, 0.1032, 0.1733], ["C", "2a", 0.0313, 0.7614, 0.3897], ["C", "2a", 0.0725, 0.0567, 0.9749], ["C", "2a", 0.0781, 0.3105, 0.3164], ["C", "2a", 0.128, 0.7924, 0.7484], ["C", "2a", 0.1544, 0.6902, 0.8193], ["C", "2a", 0.1687, 0.8856, 0.1074], ["C", "2a", 0.1828, 0.8174, 0.2155], ["C", "2a", 0.2114, 0.6716, 0.4111], ["C", "2a", 0.2281, 0.5937, 0.5064], ["C", "2a", 0.2312, 0.1219, 0.2394], ["C", "2a", 0.2398, 0.4472, 0.946], ["C", "2a", 0.2453, 0.4301, 0.0705], ["C", "2a", 0.2573, 0.2243, 0.3109], ["C", "2a", 0.3603, 0.7319, 0.2351], ["C", "2a", 0.382, 0.6587, 0.3327], ["C", "2a", 0.4067, 0.5092, 0.5235], ["C", "2a", 0.4217, 0.9982, 0.553], ["C", "2a", 0.4345, 0.0712, 0.6464], ["H", "2a", 0.0822, 0.2718, 0.5584], ["H", "2a", 0.0963, 0.3814, 0.3643], ["H", "2a", 0.1024, 0.3944, 0.7159], ["H", "2a", 0.1145, 0.6003, 0.5587], ["H", "2a", 0.2032, 0.3425, 0.089], ["H", "2a", 0.2522, 0.8506, 0.7441], ["H", "2a", 0.2633, 0.3657, 0.9086], ["H", "2a", 0.2964, 0.6791, 0.8634], ["H", "2a", 0.2973, 0.9401, 0.5395], ["H", "2a", 0.3191, 0.063, 0.6977], ["H", "2a", 0.3556, 0.0638, 0.2356], ["H", "2a", 0.361, 0.5073, 0.9261], ["H", "2a", 0.3982, 0.2352, 0.356], ["H", "2a", 0.4024, 0.4486, 0.1056], ["H", "2a", 0.4154, 0.4573, 0.5876], ["H", "2a", 0.471, 0.7219, 0.1818], ["O", "2a", 0.0759, 0.5188, 0.1085], ["O", "2a", 0.232, 0.1267, 0.9618], ["O", "2a", 0.2777, 0.8477, 0.0317]]}}, "values": {"formation_energy_eV_per_atom": -0.132, "energy_above_hull_meV_per_atom": 189, "cohesive_energy_eV_per_atom": 5.33, "band_gap_eV": 2.83, "gap_is_direct": true, "least_direct_gap_eV": 2.83, "density_g_per_cm3": 1.48, "volume_Å3_per_atom": 8.85, "magnetic_order": "none", "covalent_groups_of_non_metals_per_formula_unit": {"C21H16O3": 1}, "dimensions_of_bonding": 0, "is_polar": true, "nearest_neighbours_Å": {"C–H": 1.08, "C–O": 1.21, "C–C": 1.37}, "neighbours": {"C1": "4 C (1 at 1.51, 2 at 1.54 and 1 at 1.55 Å)", "C2, C4, C6, C7, C8, C12, C13, C16, C17, C19, C20 and C21": "1 H at 1.08 to 1.09 Å and 2 C at 1.37 to 1.42 Å (C–C–C 119 to 121°)", "C3, C10, C11 and C18": "3 C at 1.38 to 1.51 Å", "C5": "2 O at 1.21 and 1.33 Å (123° apart) and 1 C at 1.55 Å", "C9": "1 O at 1.22 Å and 2 C at 1.48 and 1.54 Å", "C14": "2 H at 1.09 Å (109° apart) and 2 C at 1.52 and 1.54 Å (C–C–C 104°)", "C15": "2 H at 1.09 Å (110° apart), 1 O at 1.45 Å and 1 C at 1.52 Å (O–C–C 106°)", "H1, H2, H3, H4, H5, H6, H7, H8, H9, H10, H11, H12, H13, H14, H15 and H16": "1 C at 1.08 to 1.09 Å", "O1": "2 C at 1.33 and 1.45 Å (111° apart)", "O2 and O3": "1 C at 1.21 to 1.22 Å"}, "lowest_mixture_of_other_formulas": [{"formula": "C", "share_of_atoms": 0.463}, {"formula": "CH4", "space_group": "I-43m", "share_of_atoms": 0.312, "formation_energy_eV_per_atom": -0.258, "structure_is_from": "the Materials Project"}, {"formula": "H2O", "space_group": "R-3", "share_of_atoms": 0.225, "formation_energy_eV_per_atom": -1.067, "structure_is_from": "the Materials Project"}], "energy_above_that_mixture_meV_per_atom": 189}, "measured": ["Measured at 100 K: a = 5.768 Å, b = 10.600 Å, c = 12.127 Å and β = 94.52° (Journal of the American Chemical Society, 2011; COD 4106705). The relaxed volume is 4.2% smaller. In the measured cell, the relaxed fractional coordinates put every atom but H within 0.09 Å of its measured place, and every H within 0.22 Å. A measured place of H is often rough, above all where it was found with X-rays, which hardly see H and put it too near the atom that it is bonded to."], "notes_on_the_results": {"notes": ["DFT reaches this structure both by itself and after a learned potential has taken the relaxation's first steps. No distortion of lower symmetry was looked for, except any that an order of spins or orbitals brings, so the crystal may be unstable against one.", "The strongest bonds, judged by their lengths, form separate C₂₁H₁₆O₃ groups, and the shortest contact between those is H–H at 2.16 Å. Between atoms other than H it is C–O at 2.92 Å.", "No moments survive from a start with parallel spins.", "The band gap is direct, at Γ."]}, "run_times": {"relaxation_and_ground_state": ["The learned potential PET-MAD, first guess at the structure, which DFT may not use (80 atoms): 81 s on 4 vCPUs (AMD EPYC).", "r²SCAN+rVV10 single point, 2 runs (80 atoms, 16 k-points, spin-polarised): 21 to 22 s each on 16 vCPUs (AMD EPYC).", "r²SCAN+rVV10 relaxation, 3 runs (80 atoms): from 20 s (8 k-points, 12 steps) to 36 s (72 k-points, 2 steps) on 16 vCPUs (AMD EPYC), summing to 88 s.", "r²SCAN+rVV10 single point with band energies, 2 runs (80 atoms, 16 k-points): 9 s (bands at 5 k-points) and 65 s (bands at 62 k-points) on 16 vCPUs.", "Together these used 60 vCPU-minutes."]}}